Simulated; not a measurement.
{"formula": "NaP", "space_group": "P2_12_12_1", "property": "point defect", "of": {"defect": "C on P's site", "site": ["P", "4a", 0.1121, 0.5566, 0.5338]}, "method": {"name": "r²SCAN supercell at one k-point, searched from several starting structures in PBEsol, corrected for its size, and set against HSE06's band edges", "program": "VASP 6.6.1, with our DFT code for the band edges and the permittivity, and pydefect 0.10.1 for the correction", "known_error": "Twenty-four acceptors' levels were 0.26 eV from measured ones on average, and mostly too deep; formation energies were 0.5 eV off for Schottky and Frenkel pairs, nearly all in halides, and a like calculation of neutral oxygen vacancies was 0.8 eV off."}, "notes": ["Only the nearest neighbours are listed, so longer bonds may be left out.", "The remaining notes are on the crystal's structure and ground state.", "The gap in r²SCAN is typically 20 to 30% too narrow, by our tests."], "caution": "Some of these results are doubtful; see the notes after them.", "structure": {"cell": {"a": 5.605, "b": 6.02, "c": 10.084}, "sites": [["Na", "4a", 0.1149, 0.1125, 0.4185], ["Na", "4a", 0.1557, 0.3349, 0.7843], ["P", "4a", 0.1121, 0.5566, 0.5338], ["P", "4a", 0.1543, 0.1798, 0.1166]], "relaxed_in": "r²SCAN", "starting_structure": "a measured one from the Crystallography Open Database"}, "values": {"host_band_gap_eV": 1.55, "stable_charges": [1, 0, -1], "transition_levels": [{"charges": "+1/0", "above_valence_band_eV": 0.45, "below_conduction_band_eV": 1.1}, {"charges": "0/-1", "above_valence_band_eV": 0.9, "below_conduction_band_eV": 0.65}], "formation_energy_with_fermi_level_at_valence_band_top_eV": {"+3": 2.72, "+2": 2.31, "+1": 2.17, "0": 2.62, "-1": 3.52}, "formation_energy_with_fermi_level_in_mid_gap_eV": 2.62, "growth_for_these_energies": {"favours_the_defect": "most", "chemical_potentials_from_elements_at_0_K_eV": {"C": 0.0, "P": -0.49}, "in_equilibrium_with": ["elemental C", "solid Na₅P₄ (structure by analogy)"]}, "unpaired_electrons": {"+1": 0, "0": 1, "-1": 0}, "capture_of_a_carrier": {"charge_before": -1, "captures": "hole", "zero_phonon_line_eV": 0.9, "relaxation_energy_eV": 0.36, "mean_phonon_energy_meV": 20, "huang_rhys_factor": 17.6, "classical_barrier_to_nonradiative_capture_eV": 0.2, "emission_peak_if_radiative_eV": 0.54, "emission_width_at_300_K_eV": 0.33}}, "ground_state": {"method": "r²SCAN", "program": "our DFT code", "energy_above_hull_meV_per_atom": 0, "magnetic_order": "none"}, "notes_on_the_results": {"notes": ["Charges from +3 to −1 were calculated, in a supercell of 64 atoms whose images lie 11.7 Å apart. There, at one mean-value k-point, away from Γ, VASP relaxed 16 defect structures with PBEsol, and then, with r²SCAN, the best at each charge that the defect held. A relaxation stops, often at its first step in the second functional, once it is predicted to gain under 4 meV more in the first or 8 meV in the second, and that gain is counted. One that runs out of steps may have up to 50 meV left. The size correction (after Kumagai and Oba) uses a static permittivity of 10.4 to 14.3 by axis. Of two sites it is on the one that is lowest at a charge of −1, by 0.25 eV in PBEsol. Its other charges were started only there, and on another site its levels may differ.", "Aligned by the mean electrostatic potential, HSE06's valence-band top lies 0.28 eV below r²SCAN's, and its conduction-band bottom 0.07 eV above r²SCAN's, whose gap is 1.20 eV with the supercell's settings. Unless it is said below, a deep level stays put while those edges move, so its depth changes by that edge's shift.", "At a charge of −1, it has 2 P at 1.82 to 1.85 Å, where P had 2 P at 2.22 to 2.25 Å. At a charge of 0, with one unpaired electron and 47% of the atoms' spin on one C, it has 2 P at 1.78 to 1.82 Å, where P had 2 P at 2.22 to 2.25 Å, and lies 0.3 Å off the site. At a charge of +1, it has 2 P at 1.71 to 1.78 Å, where P had 2 P at 2.22 to 2.25 Å, and lies 0.5 Å off the site.", "At a charge of +3 it or the atoms near it can rearrange, but the best such structure that was found misses being stable by 0.55 eV where it comes nearest: it has 2 P at 1.66 Å, where P had 2 P at 2.22 to 2.25 Å, and lies 0.8 Å off the site.", "At a charge of −1 the defect can capture a hole from the valence-band top, which frees 0.90 eV. The atoms then move, by 3.0 amu^½ Å in mass-weighted distance, and give 0.36 eV to phonons, so the emission peaks at 0.54 eV. Of that relaxation, 0.12 eV is the correction for the cell's size, mostly for the ions' polarisation beyond it. The motion and its forces are only those within the cell. By the forces that set off that motion, the phonons' mean energy is 20 meV, and so the Huang–Rhys factor is 18. That makes the band 0.20 eV wide at half its height in the cold, and 0.33 eV at 300 K. The two states' parabolas cross 0.20 eV up, which is the classical barrier to capture without light. Any error in HSE06's gap passes into these energies. Stiff modes rule the phonons' mean energy, so the Huang–Rhys factor is a lower bound. In our tests in GaN, this method's emission peaks were 0.15 to 0.9 eV too low.", "Another form of this crystal is 4 meV per atom lower, so this one may be unstable to a distortion that this supercell can't hold."]}, "run_times": {"this_property": ["Our DFT code, r²SCAN single point (16 atoms, 36 k-points): 12 s on 4 vCPUs (AMD EPYC).", "Our DFT code, HSE06 single point (16 atoms, 75 k-points): 2.2 min on 16 vCPUs (AMD EPYC).", "Our DFT code, r²SCAN single point with band energies (16 atoms, 75 k-points, bands at 4 k-points): 16 s on 4 vCPUs (AMD EPYC).", "Our DFT code, r²SCAN DFPT Γ-point phonons, permittivity and Born charges with their ground state (16 atoms, 64 k-points, further k-points of its own for the field's response): 80 s on 16 vCPUs (AMD EPYC).", "pydefect, finite-size charge corrections, 31 runs: 2 to 4 s each on 4 vCPUs (AMD EPYC), summing to 1.7 min.", "Its runs, timed or not, include those on the perfect crystal, and any on an element, but not those behind its hull of competing phases."]}}